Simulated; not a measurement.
{"formula": "SrPtZn2Ge", "space_group": "Imm2", "property": "plasma frequency and Fermi velocity", "method": {"name": "r²SCAN", "program": "The DFT code and BoltzTraP2 26.3.1", "known_error": "In our tests on 28 metals, its plasma frequencies missed the measured ones by 13% in the median and were mostly too high, most of all in the magnets Fe and FeSn, at 1.7 and 2.6 times the measured."}, "notes": ["BoltzTraP2 interpolated the bands from 320 irreducible k-points. The sums over the Fermi surface are at 300 K, without spin–orbit coupling. The plasma frequency is Drude's, unscreened. All electrons are taken to have one mean free path λ, which isn't calculated. Correlations that make electrons heavier are left out."], "structure": {"cell": {"a": 4.318, "b": 4.358, "c": 10.486}, "sites": [["Sr", "2a", 0, 0, 0], ["Pt", "2b", 0, 0.5, 0.256], ["Zn", "2a", 0, 0, 0.6238], ["Zn", "2b", 0, 0.5, 0.7486], ["Ge", "2a", 0, 0, 0.3753]], "relaxed_in": "r²SCAN", "starting_structure": "a calculated one from the Alexandria database"}, "values": {"plasma_frequency_eV": 5.17, "rms_fermi_velocity_1e5_m_per_s": 6.49, "resistivity_times_mean_free_path_1e-16_ohm_m2": 12.6, "lowest_plasma_frequency_eV": 4.84, "highest_plasma_frequency_eV": 5.55, "resistivity_times_mean_free_path_along_best_axis_1e-16_ohm_m2": 10.2, "resistivity_times_mean_free_path_along_worst_axis_1e-16_ohm_m2": 15.1}, "ground_state": {"method": "r²SCAN", "program": "dft", "energy_above_hull_meV_per_atom": 113, "magnetic_order": "none"}, "notes_on_the_results": {"notes": ["The plasma frequency is 5.55 eV along b, 5.09 along c and 4.84 along a, with a root mean square of 5.17. On their own k-mesh, these sums have 0.48 states per eV and atom at the Fermi level.", "The resistivity times λ is 10.2 × 10⁻¹⁶ Ω m² along b, 13.4 along a and 15.1 along c, with a harmonic mean of 12.6."]}, "run_times": {"this_property": ["r²SCAN single point with band energies, 3 runs (5 atoms, 480 k-points): from 34 s (bands at 152 k-points) to 54 s (bands at 320 k-points) on 4 vCPUs (Intel Xeon), summing to 2.1 min.", "BoltzTraP2, band interpolation and Boltzmann transport, 2 runs (5 atoms, 4 bands): 9 s (152 irreducible k-points) and 11 s (320 irreducible k-points) on 4 vCPUs (AMD EPYC).", "Together these used 9.8 vCPU-minutes."]}}